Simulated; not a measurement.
{"formula": "LiCe3S4", "space_group": "Pm-3m", "property": "band gap", "method": {"name": "HSE06, without phonons or spin–orbit coupling", "program": "dft", "known_error": "In our tests HSE06 left no gap in two magnets that are measured to have one of about 1 eV or more."}, "notes": ["The calculation keeps the crystal's symmetry, so it could miss a gap that needs orbitals or charges to order, or atoms to pair.", "The remaining notes are on the crystal's structure and ground state.", "r²SCAN leaves the 4f electron of trivalent Ce at the Fermi level, which can make an insulator a metal. A partly filled 4f shell has several states in r²SCAN, and a calculation can end in one that is up to 0.1 eV per atom above the lowest.", "r²SCAN can give a metal moments that are too large, or that the real one lacks, and can choose the wrong order."], "caution": "The crystal's structure or ground state is in some doubt; see the notes after the results.", "structure": {"cell": {"a": 5.749}, "sites": [["Li", "1a", 0, 0, 0], ["Ce", "3c", 0, 0.5, 0.5], ["S", "1b", 0.5, 0.5, 0.5], ["S", "3d", 0.5, 0, 0]], "relaxed_in": "r²SCAN", "starting_structure": "a calculated one from the Alexandria database"}, "values": {"band_gap_eV": 0.0}, "ground_state": {"method": "r²SCAN", "program": "dft", "energy_above_hull_meV_per_atom": 17, "band_gap_eV": 0.0, "magnetic_order": "antiferromagnetic", "kind_of_order_is_decided_in_this_method": false}, "notes_on_the_results": {"notes": ["The remaining notes are on the crystal's structure and ground state.", "The magnetic order is undecided, since the states that were compared may fill their orbitals differently.", "Relaxing the crystal in its magnetic order failed or led to another order, so its structure is not its own minimum.", "An earlier run with moments ended about 11 meV per atom below the ground state that is given, in a state of the electrons that the final runs didn't find again. So the crystal's energy is probably too high by about that, and the differences between its magnetic orders are in doubt."]}, "run_times": {"this_property": ["HSE06 single point with band energies (16 atoms, 75 k-points, bands at 7 k-points, spin-polarised): 14 min on 16 vCPUs (Intel Xeon).", "HSE06 single point with band energies (16 atoms, 75 k-points, bands at 7 k-points, spin-polarised): 7.8 min on 32 vCPUs (Intel Xeon).", "PBEsol+U single point, 3 runs (16 atoms, 8 k-points, spin-polarised): 20 s to 2.1 min each on 4 vCPUs (Intel Xeon), summing to 3.8 min.", "PBEsol+U search for the lowest filling of the orbitals (16 atoms, 8 k-points, spin-polarised, light settings): 3.5 min on 4 vCPUs (Intel Xeon).", "Together these used 8.3 vCPU-hours."]}}